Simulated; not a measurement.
{"formula": "Ni5AgGa4", "space_group": "P4/mmm", "property": "Bader charges", "method": {"name": "r²SCAN, with Bader's analysis of the density", "program": "our DFT code", "known_error": "In our tests on over 100 crystals, our DFT code's and VASP's mean charges of an element differed by 0.01 e in the median, and by about 0.3 e at most, in perchlorates, where our DFT code's match a calculation with all the electrons."}, "notes": ["Sites are numbered by element in the order of the structure's list, and are given only where an element's atoms differ by 0.05 e or more.", "A Bader charge is not an oxidation state: in a salt it's usually smaller, and in an alloy it also counts how the atoms share the space.", "Our own script averages the atoms' charges, and gives any maximum of the density on a bond between two like atoms of a non-metal or metalloid to those atoms.", "Electrons between the atoms, as in an electride, count as an atom's unless the density has a maximum there."], "values": {"mean_charges_e": {"Ni": -0.27, "Ag": -0.09, "Ga": 0.35}, "charges_of_unlike_sites_e": {"Ni1": -0.35, "Ni2": -0.34, "Ni3": -0.16}, "mean_basin_volumes_Å3": {"Ni": 12.0, "Ag": 16.0, "Ga": 11.7}}, "structure": {"cell": {"a": 2.862, "c": 15.001}, "sites": [["Ni", "1a", 0, 0, 0], ["Ni", "2g", 0, 0, 0.1926], ["Ni", "2g", 0, 0, 0.3799], ["Ag", "1d", 0.5, 0.5, 0.5], ["Ga", "2h", 0.5, 0.5, 0.0968], ["Ga", "2h", 0.5, 0.5, 0.2917]], "relaxed_in": "r²SCAN", "starting_structure": "a calculated one from the Alexandria database"}, "ground_state": {"method": "r²SCAN", "program": "our DFT code", "energy_above_hull_meV_per_atom": 82, "magnetic_order": "none"}, "run_times": {"this_property": ["Our DFT code, r²SCAN single point with Bader charges (10 atoms, 864 k-points): 83 s on 4 vCPUs (Intel Xeon)."]}}